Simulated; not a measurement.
{"formula": "Bi2MoO6", "space_group": "Pca2_1", "property": "pair of antisites", "of": {"defect": "Bi and Mo on each other's sites", "charge": 0}, "method": {"name": "r²SCAN supercell, relaxed in a fixed cell", "program": "dft", "known_error": "It wasn't checked against measurement; in seven tests a larger cell changed it by up to 0.34 eV, and may change it by more where the two atoms aren't neighbours or leave their sites."}, "notes": ["Only the neutral defect was calculated, though in a crystal with a gap a charged one may cost less.", "An element's sites are numbered in the order in which the structure lists them.", "The values leave out spin–orbit coupling."], "caution": "The crystal's structure or ground state is in some doubt; see the notes after the results.", "structure": {"cell": {"a": 5.54, "b": 16.318, "c": 5.551}, "sites": [["Bi", "4a", 0.0256, 0.0772, 0.0126], ["Bi", "4a", 0.0234, 0.5771, 0.5], ["Mo", "4a", 0.0073, 0.7496, 0.9806], ["O", "4a", 0.0723, 0.6431, 0.8836], ["O", "4a", 0.0816, 0.1445, 0.4004], ["O", "4a", 0.1973, 0.272, 0.7145], ["O", "4a", 0.2228, 0.7713, 0.6375], ["O", "4a", 0.2352, -0.0003, 0.7257], ["O", "4a", 0.2356, 0.4997, 0.211]], "relaxed_in": "r²SCAN", "starting_structure": "a measured one from the Crystallography Open Database"}, "values": {"energy_to_exchange_two_nearby_atoms_eV": null}, "ground_state": {"method": "r²SCAN", "program": "dft", "energy_above_hull_meV_per_atom": 0, "magnetic_order": "none"}, "notes_on_the_results": {"notes": ["Its energy isn't settled. Of the 82 atoms over 5.2 Å away, it moves 2 by more than the 0.5 Å that is allowed. The largest such move is O's 0.68 Å, so the supercell may be too small for it, or the crystal unstable. In a supercell of 144 atoms that repeats every 11.1 Å, the calculation gave 2.08 eV for the exchange of Bi2–Mo (3.83 Å). The swap is set against the supercell relaxed without it, which lies 0.04 eV above the undistorted crystal. A lone swap's energy in this crystal may be very different, so nothing here counts as a value. A learned potential (PET-OMat) gave DFT its first guess.", "The remaining notes are on the crystal's structure and ground state.", "Only estimates put some other structures of this formula higher, so one may still be lower. They rest partly on a stored DFT result in the DFT code's r²SCAN+rVV10, shifted by a fit to the scale of the DFT code's r²SCAN, and partly on a structure that a learned potential relaxed, and DFT didn't.", "Without spin–orbit coupling, a wide gap in r²SCAN of an oxide of Bi is typically within about 10% of the measured edge of absorption."]}, "run_times": {"this_property": ["Choice of a supercell: 1 s on 16 vCPUs (Intel Xeon).", "The learned potential PET-OMat, relaxations of a supercell with an antisite pair (144 atoms, 8 defect positions): 4.8 min on 16 vCPUs (Intel Xeon).", "r²SCAN relaxation in a fixed cell, 3 runs (144 atoms, 4 k-points, 9 steps): 2.1 to 2.5 min each on 16 vCPUs (AMD EPYC), summing to 6.9 min.", "r²SCAN single point, 7 runs: from 26 s (36 atoms, 48 k-points) to 3.3 min (144 atoms, 12 k-points) on 16 vCPUs (AMD EPYC), summing to 13 min.", "r²SCAN single point (36 atoms, 16 k-points): 32 s on 4 vCPUs (AMD EPYC).", "Together these used 6.6 vCPU-hours.", "Its runs, timed or not, include those on the perfect crystal."]}}